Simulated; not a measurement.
{"formula": "Ca2Au3InAl4", "space_group": "P-4m2", "property": "electric field gradients and quadrupole couplings", "method": {"name": "r²SCAN", "program": "dft", "known_error": "These runs use's own PAW data, which differ from the ground state's."}, "notes": ["The gradients are for atoms at rest. Vzz is the tensor's principal value of largest size. A coupling is the size of eQVzz/h, for the isotope's tabulated quadrupole moment Q (Stone, IAEA, INDC(NDS)-0833, 2021). A site's number counts its element's sites in the structure's order.", "Spin–orbit coupling is left out, which can move the gradients at and beside Au and In. In our tests it moved some heavy elements' by next to nothing, and Bi's in Bi₂Se₃ by over half.", "At Ca, In, Al1, Al2 and Al3, a coarser mesh of k-points may change the gradient by up to a quarter, or by 0.04 × 10²¹ V/m² where it is small."], "caution": "Some of these results are doubtful; see the notes after them.", "structure": {"cell": {"a": 4.341, "c": 11.004}, "sites": [["Ca", "2g", 0, 0.5, 0.2562], ["Au", "1a", 0, 0, 0], ["Au", "2g", 0, 0.5, 0.6276], ["In", "1b", 0.5, 0.5, 0], ["Al", "1c", 0.5, 0.5, 0.5], ["Al", "1d", 0, 0, 0.5], ["Al", "2g", 0, 0.5, 0.8531]], "relaxed_in": "r²SCAN", "starting_structure": "a calculated one from the Alexandria database"}, "values": {"sites": {"Ca": {"Vzz_1e21_V_per_m2": 1.52, "asymmetry": 0.14, "isotope": "43Ca", "quadrupole_coupling_size_MHz": 1.5, "highest_NQR_line_MHz": 0.32}, "Au1": {"Vzz_1e21_V_per_m2": -8.93, "asymmetry": 0.0, "Vzz_axis": "along c", "isotope": "197Au", "quadrupole_coupling_size_MHz": 118, "highest_NQR_line_MHz": 59.1}, "Au2": {"Vzz_1e21_V_per_m2": -2.04, "asymmetry": 0.95, "Vzz_axis": "along c (towards a neighbouring Al)", "isotope": "197Au", "quadrupole_coupling_size_MHz": 27.0, "highest_NQR_line_MHz": 15.4}, "In": {"Vzz_1e21_V_per_m2": -9.83, "asymmetry": 0.0, "isotope": "115In", "quadrupole_coupling_size_MHz": 184, "highest_NQR_line_MHz": 30.6}, "Al1": {"Vzz_1e21_V_per_m2": -0.08, "asymmetry": 0.0, "isotope": "27Al", "quadrupole_coupling_size_MHz": 0.289, "highest_NQR_line_MHz": 0.087}, "Al2": {"Vzz_1e21_V_per_m2": -0.01}, "Al3": {"Vzz_1e21_V_per_m2": -0.95, "asymmetry": 0.35, "isotope": "27Al", "quadrupole_coupling_size_MHz": 3.37, "highest_NQR_line_MHz": 0.988}}}, "ground_state": {"method": "r²SCAN", "program": "dft", "energy_above_hull_meV_per_atom": 45, "magnetic_order": "none"}, "notes_on_the_results": {"notes": ["At Au2, a coarser mesh of k-points changes the gradient by 8%.", "By Löwdin's projections in the DFT code, Au1's d orbitals hold 9.60 electrons, and dxy + dx²−y² − (dxz + dyz)/2 − dz² is +0.01, with z along the axis of Vzz; Au2's d orbitals hold 9.56 electrons, and dxy + dx²−y² − (dxz + dyz)/2 − dz² is +0.01, with z along the axis of Vzz. These counts move charge from anions to cations, so they compare only between sites with like neighbours, and to about 0.03 electron. A positive imbalance makes Vzz more positive, but uneven p orbitals, which aren't counted, often outweigh it.", "The gradient at Au1 and Au2 is less sure than the known error says. Those of linear gold(I) were 11 to 38% too small, and those of square-planar gold(III) up to 1.9 mm/s off, most of all where the measured one is near zero.", "At Al2 the asymmetry comes out as 0.00, and 27Al's coupling and highest NQR line as 0.022 and 0.007 MHz. Only Vzz is given as a value, and it shows only that the gradient is near zero, since in a metal so small a one may be mostly the k-mesh's noise.", "Where the asymmetry is near 1, Vzz's sign and axis say little."]}, "run_times": {"this_property": ["r²SCAN single point with electric field gradients (10 atoms, 1,960 k-points): 3.3 min on 4 vCPUs (Intel Xeon).", "r²SCAN single point with electric field gradients on a coarser k-mesh as a check (10 atoms, 968 k-points): 95 s on 4 vCPUs (Intel Xeon).", "r²SCAN single point (10 atoms, 432 k-points): 40 s on 4 vCPUs (Intel Xeon).", "Together these used 22 vCPU-minutes."]}}